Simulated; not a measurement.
{"formula": "LiCa2LaTe4", "space_group": "P2/m", "property": "refractive index and optical absorption", "method": {"name": "r²SCAN+rVV10 by independent particles, moved to HSE06's gap, without excitons, local fields, phonons or spin–orbit coupling", "program": "dft", "known_error": "In our tests on 54 crystals with direct gaps over 1.2 eV, it missed the refractive index measured below the gap by 3% on average, while Abbe numbers were about a quarter too high, and absorption near the edge was often only half the measured."}, "notes": ["If p, d or f levels of Te form a band edge, spin–orbit coupling mixes them, which can brighten a weak or forbidden transition, though not one that parity forbids, and can shrink the spread between polarisations. r²SCAN+rVV10 misplaces the f levels of La, so the transitions from or to them are unreliable.", "The onsets share the error of HSE06's gap. In our tests on 150 semiconductors to which it gave 1 to 4 eV, HSE06 missed the measured gap by 0.3 eV on average, and was up to about 1 eV too narrow in ionic ones.", "The remaining notes are on the crystal's structure and ground state.", "Without spin–orbit coupling, a narrow gap in r²SCAN+rVV10 of a compound of Sb, Te, Hg or Tl can be too wide as well as too narrow.", "With spin–orbit coupling a gap in r²SCAN+rVV10 is usually too narrow, so it needn't be nearer the real one than the gap without."], "caution": "Some of these results are doubtful; see the notes after them.", "structure": {"cell": {"a": 7.699, "b": 4.524, "c": 7.768, "beta": 109.02}, "sites": [["Li", "1a", 0, 0, 0], ["Ca", "1f", 0, 0.5, 0.5], ["Ca", "1g", 0.5, 0, 0.5], ["La", "1e", 0.5, 0.5, 0], ["Te", "2m", 0.2423, 0, 0.7502], ["Te", "2n", 0.2464, 0.5, 0.2492]], "relaxed_in": "r²SCAN+rVV10", "starting_structure": "a calculated one from the Alexandria database"}, "values": {"refractive_index_at_long_wavelengths": 2.59, "electronic_permittivity": 6.7, "refractive_index_at_589_nm": 2.89, "refractive_index_at_589_nm_by_polarisation": {"at 46° from a": 2.86, "along b": 2.88, "at 27° from c": 2.94}, "birefringence_at_long_wavelengths": 0.069, "birefringence_at_589_nm": 0.082, "abbe_number": null, "onset_of_direct_absorption_at_1_per_μm_eV": 2.54, "onset_above_band_gap_eV": 1.07, "onset_of_direct_absorption_at_10_per_μm_eV": 2.9, "direct_absorption_at_589_nm_per_μm": 0.22, "efficiency_of_an_ideal_solar_cell_0.5_μm_thick_by_direct_absorption_percent": 9.3}, "ground_state": {"method": "r²SCAN+rVV10", "program": "dft", "energy_above_hull_meV_per_atom": 36, "magnetic_order": "none"}, "notes_on_the_results": {"notes": ["Every transition is moved up by 0.28 eV, which makes the least direct gap 1.47 eV, as in HSE06. That is also its band gap.", "The transition across r²SCAN+rVV10's least direct gap, at Γ, is weak: its Kane energy 2|p|²/m is 0.03 eV, as a mean over polarisations. The first transition at that point whose mean Kane energy is 1 eV or more lies 1.17 eV higher.", "Direct absorption that is under 1 per μm, but can still matter in a thick piece, begins at the least direct gap of 1.47 eV.", "Some polarisation reaches 1 per μm at 2.51 eV, and at 2.75 eV all of them do, a spread of 0.24 eV. The first polarisation lies at 54° from a and the last at 34° from c, 89° apart.", "Up to 8 eV, the mean ε₂, smoothed by 0.1 eV, has peaks of 8.1 at 3.6 eV and 10 at 5.8 eV.", "Light of 589 nm lies above the direct gap, so the index there is the real part of a complex one, which we haven't tested and which can change fast with the wavelength. The mean index rises by 0.4466 from 656 to 486 nm, for an Abbe number of 4.2, which doesn't count, since the crystal absorbs at or near those wavelengths.", "Sunlight (AM1.5G) offers 30.2 mA/cm² above the band gap of 1.47 eV, of which a film 500 nm thick on a mirror, with no reflection at its front, absorbs 8.9. With only the radiative loss of a perfect absorber with that gap, a film's efficiency would be 9.3%.", "Spin–orbit coupling, which is left out, narrows the least direct gap by 0.27 eV, and may move the onsets by as much. The absorption at 589 nm could then be much stronger."]}, "run_times": {"this_property": ["HSE06 single point with band energies (8 atoms, 54 k-points, bands at 5 k-points): 29 s on 16 vCPUs (Intel Xeon).", "r²SCAN+rVV10 single point with independent-particle optics (8 atoms, 60 k-points, 30-point k-mesh for the optics, 116 bands, k·p interpolation between the k-points): 1.8 min on 4 vCPUs (Intel Xeon).", "r²SCAN+rVV10 single point with independent-particle optics (8 atoms, 60 k-points, 1 k-point for the optics, 36 empty bands): 45 s on 4 vCPUs (Intel Xeon).", "Together these used 18 vCPU-minutes."]}}